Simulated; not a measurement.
{"formula": "GaSe", "space_group": "P6_3/mmc", "property": "phonon-limited carrier mobility", "of": {"carriers": "electrons"}, "method": {"name": "Iterated Boltzmann equation with all phonons and electron–phonon matrix elements in PBEsol at the structure given, dipoles and quadrupoles included, on bands that our own script fitted to HSE06's, without spin–orbit coupling", "program": "ABINIT 10.8.3, and our DFT code for HSE06's bands", "known_error": "It leaves out defects, dopants and two-phonon scattering, and in our tests on ten mobilities it gave 0.7 to 3.2 times the measured value, and typically 1.7 times. None of those ten was across layers, where GaSe's electrons got 5 to 6.5 times their measured mobility."}, "notes": ["The conductivity mass is the harmonic mean over three axes.", "Values without an axis are means over directions.", "The phonon that bends the layers is hard to interpolate, and our own script may have corrected it, which moved that phonon by 15 to 27% in two tests.", "The remaining notes are on the crystal's structure and ground state.", "The gap in r²SCAN+rVV10 is typically 20 to 30% too narrow, by our tests."], "caution": "Some of these results are doubtful; see the notes after them.", "structure": {"cell": {"a": 3.754, "c": 16.118}, "sites": [["Ga", "4f", "1/3", "2/3", 0.1746], ["Se", "4f", "1/3", "2/3", 0.6027]], "relaxed_in": "r²SCAN+rVV10", "starting_structure": "a measured one from the Crystallography Open Database"}, "values": {"drift_mobility_300K_cm2_per_V_s": 340, "drift_mobility_by_axis_300K_cm2_per_V_s": {"a": 360, "c": 280}, "weighted_mobility_300K_cm2_per_V_s": 71, "diffusion_coefficient_300K_cm2_per_s": 8.8, "momentum_relaxation_time_300K_fs": 60, "acoustic_branches_share_of_resistance_to_nearest_5_percent": null, "conductivity_mass_300K_in_electron_masses": 0.32, "conductivity_mass_by_axis_300K_in_electron_masses": {"a": 0.28, "c": 0.41}, "density_of_states_mass_of_all_valleys_300K_in_electron_masses": 0.35, "effective_density_of_states_300K_1e19_per_cm3": 0.53, "modelled_seebeck_coefficient_at_1e18_per_cm3_300K_microvolt_per_K": -330, "modelled_highest_power_factor_300K_microwatt_per_cm_K2": 10, "electronic_permittivity": 6.6, "static_permittivity": 8.7, "highest_phonon_energy_meV": 38}, "ground_state": {"method": "r²SCAN+rVV10", "program": "our DFT code", "energy_above_hull_meV_per_atom": 0, "magnetic_order": "none"}, "notes_on_the_results": {"notes": ["Along at least one direction, the mobility isn't converged.", "The power factor isn't converged with the carriers' mesh of wavevectors.", "Of the electrons, 27% lie in one valley at Γ and 73% in three valleys at M (79 meV further from the gap). HSE06 can misplace one valley against another by 0.1 eV, which could change the mobility severalfold.", "The acoustic phonons (the three lowest branches) cause about 15% of the resistance, as found by a run with them alone.", "The permittivities are PBEsol's, with its gap widened by 0.99 eV, as much as HSE06 widens it between PBEsol's edges. 1/ε∞ − 1/ε₀, together with the polar phonons' energy, sets how strongly those of long wavelength scatter. At shorter wavelengths the scattering keeps more of PBEsol's own screening.", "The Seebeck coefficient and the power factor are from a model with these carriers alone, in which the conductivity is a power of the energy, fitted to the Boltzmann equation's solution. The power factor is the highest within the doping that the model covers, at about 9 × 10¹⁸ per cm³. The model leaves out scattering by dopants, screening by their carriers, and phonon drag. In our tests on 19 samples of seven crystals, within the doping that it covers, it gave 0.3 to 1.4 times the measured Seebeck coefficients, and typically 0.8 times. It gave 1.2 to 6 times four measured power factors. With a third as many wavevectors the power factor is 113% higher, so it isn't converged. On that mesh the mobility changes the other way, so the difference comes from the model's fitted exponent or the density-of-states mass.", "With PBEsol's own bands (conductivity mass 0.11 mₑ) and electronic permittivity (7.7), the mobility would be about 6.3 times as high. On PBEsol's own bands the main kind of valley holds only 0% of the electrons, so the result rests on HSE06's offsets between the valleys. With a third as many wavevectors for the carriers, the mobility is 18% lower, so a finer mesh would probably raise it further. That is for the mean. The coarser mesh gives 380 in the basal plane and 66 along c, so the mobility isn't converged along c. That coarser mesh, or one like it, gave the acoustic phonons' share and the values on PBEsol's own bands, which may be far off, so the share isn't among the values.", "PBEsol's direct gap at the edge is only 0.89 eV, so it mixes the valence and conduction states too much, which tends to make the mobility too high.", "The power factor's model takes all the valleys as one band. Where some lie a little further from the gap, as here, that can leave it too low, by as much as half."]}, "run_times": {"this_property": ["ABINIT, PBEsol search for band valleys with its ground state (8 atoms): 7.6 min on 32 vCPUs (AMD EPYC).", "ABINIT, PBEsol DFPT electron–phonon coupling with its ground state and iterative Boltzmann mobilities (8 atoms, 32-point q-mesh, k-meshes up to 58×58×10 near the band edge): 1.7 h on 60 vCPUs (AMD EPYC)."]}}